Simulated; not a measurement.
{"step": "NH2* + O* → NH* + OH*", "face": "TiN(100)", "about": "Part of a network of reactions for the thermal atomic layer deposition of TiN on itself. The slab was cut from the crystal at rev-vdW-DF2's lattice (a = 4.230 Å), and is 6.4 Å thick, with its lowest 50% of atoms held and N and Ti outermost. In rev-vdW-DF2 it had the lowest surface energy of 6 endings with the film's own formula, of 6 low-index faces that aren't polar, each in its smallest cell. In rev-vdW-DF2's tests of this slab with Cl, CO and an adatom, a finer k-mesh than the energies' moved an energy of adsorption by up to 0.03 eV (1.4%), a wider cell (where the site was the same) by 0.010 eV (0.5%), and more held layers by 0.12 eV (6.2%), where the percentages are of those energies' mean size. Its low work function can bring the program's warning of density in the vacuum, but 7.5 Å more vacuum moved the energies of NH₃, NH₂ and Br by under 0.001 eV (0.1% of their binding). Vibrations are taken on a rigid slab, so by the reduced mass the stretch of a bond to one of its N, other than H's, can be a quarter or more too low.", "method": "Plane-wave PAW DFT in our DFT code. rev-vdW-DF2 made the structures and vibrations, from starts that learned potentials proposed, and r²SCAN+rVV10, optB88-vdW and RPBE are single points on those structures. optB88-vdW is close kin to rev-vdW-DF2, so their agreement shows little, and RPBE has no dispersion, so it binds large fragments too weakly. A star marks what is adsorbed. Each fragment is alone in its cell on a clean face, where a film that grows is crowded and rough. Energies are electronic, with no zero-point energy unless they say so. The slab is Ti48N48, with its lowest 48 atoms held, in a cell of 1.07 nm² by 22.5 Å, with a dipole correction. Its k-mesh is 2×2 shifted for structures and 3×3 for energies, which are extrapolated from a Gaussian smearing of 0.2 eV. Each energy had a search for lower electronic states. rev-vdW-DF2's also tested for a magnet, and the other methods have spin only where it found one. Wavenumbers are with the slab held still, so by the reduced mass the stretch of a bond to one of its atoms is too low, by up to about half where that atom is much the lighter. Reactants and products are each at their lowest found, and apart, from runs that aren't among those timed here. Atoms count as bonded within 1.22 times the sum of their covalent radii plus 0.1 Å, and hollows of different stacking aren't told apart.", "search": "The learned potential PET-MAD began 18 scans and 40 guesses with the bonds half made, and refined the lowest, which it also tried at 24 other places. Another learned potential climbed from 32 copies of the lowest tops. DFT tried 1 of the lowest paths, and a lower one may exist. Moves between sites and conformers are taken to be faster than the step. One calculator jumped between all these structures, which is the likely cause of any warning on its trajectory's energy.", "known_errors": ["Against 15 barriers of small molecules on Ru, Rh, Ir and NiAl, derived from measurements (three are those of functionals that match molecular beams, one of them RPBE), the mean absolute error was 0.41 eV (46% of the mean size) in rev-vdW-DF2, 0.50 (55%) in r²SCAN+rVV10, 0.35 (39%) in optB88-vdW and 0.16 (18%) in RPBE. On average rev-vdW-DF2 put the 7 from the gas 0.56 eV (77%) too low, the 5 splittings on the surface 0.29 eV (31%) too low and the 3 recombinations 0.28 eV (22%) too high. In rev-vdW-DF2, 29 differences between them of over 0.2 eV (0.87 on average) were 58% off, and 86% had the right sign. So rev-vdW-DF2 missed our pass mark (0.2 eV and 25%, with differences under 50% off and 85% right in sign). RPBE met it. Trends between faces are barely tested. No measured case had a halogen, a precursor or a large ligand, or was on Mo or a silicide.", "A random 162 steps were searched again on PET-MAD alone, about three times as hard and from another seed. In rev-vdW-DF2 its top was over 0.1 eV lower (about 14% of a typical barrier) in 24, and that much higher in 11. Only 10 of the lower ones were converged saddles that lead to the products, and those were at most 0.5 eV lower.", "As a test of the program alone, VASP made r²SCAN+rVV10 single points on the same structures for 1099 steps of smaller fragments without spin. Its barriers differed from our DFT code's by a mean 0.004 eV (0.6% of their mean size), and by at most 0.03."], "outcome": "The top is a saddle that was converged on DFT's forces, with a negative curvature along its mode. DFT relaxations from its two sides gave the structures before and after it. Those could stop at 0.05 eV/Å, so either may be a shelf and no true minimum.", "top_above_the_reactants_eV": {"rev-vdW-DF2": 0.63, "r²SCAN+rVV10": 0.67, "optB88-vdW": 0.68, "RPBE": 0.81, "range": "0.18 eV, 26% of their mean size (0.05 eV without RPBE)"}, "reaction_energy_eV": {"rev-vdW-DF2": 0.64, "r²SCAN+rVV10": 0.66, "optB88-vdW": 0.65, "RPBE": 0.68, "range": "0.04 eV, 6% of their mean size (0.02 eV without RPBE)", "signs": "agree"}, "rates": {"about": "By transition-state theory, at kT/h over the highest in free energy of the top and the two sides, with no tunnelling, diffusion or count of equivalent paths. Where two fragments meet, a constant is per site, and is to be multiplied by both coverages. The adsorbate's atoms vibrate harmonically on a rigid slab, with imaginary modes and those under 50 cm⁻¹ raised to that, which understates the entropy of what is loosely bound.", "°C": [200, 300, 400], "forward": {"rev-vdW-DF2_zero_point_change_to_the_top_eV": -0.12, "rev-vdW-DF2_prefactor_over_the_top_at_300_°C_per_s": "1.3e+12", "log10_rate_constant_per_s": {"rev-vdW-DF2": [6.8, 7.7, 8.3], "r²SCAN+rVV10": [6.3, 7.3, 8.0], "optB88-vdW": [6.2, 7.2, 7.9], "RPBE": [4.8, 6.1, 6.9], "range": [2.0, 1.6, 1.4], "range_without_RPBE": [0.6, 0.5, 0.4]}}, "backward": {"rev-vdW-DF2_zero_point_change_to_the_top_eV": -0.08, "rev-vdW-DF2_prefactor_over_the_top_at_300_°C_per_s": "7.8e+11", "log10_rate_constant_per_s": {"rev-vdW-DF2": [12.9, 12.7, 12.5], "r²SCAN+rVV10": [12.7, 12.5, 12.4], "optB88-vdW": [12.5, 12.3, 12.2], "RPBE": [11.4, 11.4, 11.5], "range": [1.5, 1.3, 1.0], "range_without_RPBE": [0.4, 0.4, 0.3]}}}, "in_rev-vdW-DF2": {"apart": {"NH2*": "N to 1 Ti", "O*": "O to 1 Ti", "NH*": "N to 1 Ti", "OH*": "O to 1 Ti"}, "along_the_path": {"before": {"eV_against_the_top_on_the_structures_mesh": -0.64, "parting_N1–H3_Å": 1.03, "forming_H3–O4_Å": 2.15, "bonded": "N to 1 Ti; O to 1 Ti"}, "top": {"eV_against_the_top_on_the_structures_mesh": 0.0, "parting_N1–H3_Å": 1.41, "forming_H3–O4_Å": 1.16, "bonded": "N to 1 Ti; O to 1 Ti"}, "after": {"eV_against_the_top_on_the_structures_mesh": -0.1, "parting_N1–H3_Å": 1.95, "forming_H3–O4_Å": 1.0, "bonded": "N to 1 Ti; O to 1 Ti"}}, "at_the_top": {"bonds_to_the_slab_Å": {"N1–Ti(s)": [1.79], "O4–Ti(s)": [1.75]}, "own_bonds_Å": {"N1–H2": 1.02, "H3–O4": 1.16}, "bader_charge_e": -1.37, "bader_charges_e": {"N1": -1.22, "H2": 0.35, "H3": 0.54, "O4": -1.05}, "work_function_eV": {"clean": 3.17, "with_it": 3.9}, "d_band_centre_of_the_bonded_atoms_when_clean_eV": 0.79, "largest_move_of_a_slab_atom_Å": 0.5, "wavenumbers_cm-1": "904i 158 198 207 395 528 609 690 768 1026 1386 3460", "structure_Å": "N1 0.00 0.00 2.13; H2 -0.31 0.21 3.08; H3 1.17 -0.78 2.20; O4 2.13 -1.42 2.02; Ti(s) -0.14 0.09 0.35; Ti(s) 2.37 -1.58 0.29"}}, "run_times": ["a search for a fragment's poses with the learned potential PET-MAD (99 atoms): 153 s on 16 vCPUs (Intel Xeon).", "a search for a step's saddles with the learned potential PET-MAD (100 atoms): 1,163 s on 16 vCPUs (AMD EPYC).", "rev-vdW-DF2 search for a saddle and its ends in our DFT code, with the learned potential PET-MAD choosing the steps (100 atoms): 251 s on 16 vCPUs (AMD EPYC).", "rev-vdW-DF2 relaxation of a slab in our DFT code (96 atoms): 72 s on 16 vCPUs (Intel Xeon).", "rev-vdW-DF2 single point on a slab in our DFT code, with a search for lower electronic states, 3 runs (96 to 100 atoms): 50 to 710 s each on 16 vCPUs (AMD EPYC, Intel Xeon).", "r²SCAN+rVV10 single point on a slab in our DFT code, with a search for lower electronic states, 2 runs (96 to 100 atoms): 131 to 136 s each on 16 vCPUs (AMD EPYC).", "optB88-vdW single point on a slab in our DFT code, with a search for lower electronic states, 2 runs (96 to 100 atoms): 66 to 105 s each on 16 vCPUs (AMD EPYC, Intel Xeon).", "RPBE single point on a slab in our DFT code, with a search for lower electronic states, 2 runs (96 to 100 atoms): 47 to 67 s each on 16 vCPUs (AMD EPYC, Intel Xeon).", "searches for saddles and their ends with a learned potential, and not DFT (100 atoms): 30 s on one shared H100.", "rev-vdW-DF2 force constants of an adsorbate by finite differences in our DFT code (100 atoms): 333 s on 16 vCPUs (AMD EPYC)."]}